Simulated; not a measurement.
{"title": "SnH₃* + H* → SnH₂* + H₂(g), at two bonded surface atoms (Ge–SnH₃ and Ge–H) on otherwise H-covered Ge(110)", "sort": "elimination from an adsorbed fragment", "process": "epitaxy on Ge from the vapour, or its doping, pretreatment or contamination", "equation": "SnH₃* + H* → SnH₂* + H₂(g)", "surface": "H-covered Ge(110): unreconstructed. Each dangling bond bears H, except at the reacting site. The site is two bonded surface atoms (Ge and Ge), of which the first bears SnH₃ and the second H. In the equation, * marks a group on the surface.", "series": [{"series": "elimination from an adsorbed fragment, as the reaction changes (crystal: Ge; face: (110); cover of the other sites: H; site: two bonded surface atoms)", "what_changes": "the reaction", "here": "SnH₃* + H* → SnH₂* + H₂(g), at two bonded surface atoms (Ge–SnH₃ and Ge–H)"}, {"series": "elimination from an adsorbed fragment, as the crystal changes (reaction: SnH₃* + H* → SnH₂* + H₂(g); face: (110); cover of the other sites: H; site: two bonded surface atoms)", "what_changes": "the crystal", "here": "Ge, at two bonded surface atoms (Ge–SnH₃ and Ge–H)"}, {"series": "elimination from an adsorbed fragment, as the face changes (reaction: SnH₃* + H* → SnH₂* + H₂(g); crystal: Ge; cover of the other sites: H)", "what_changes": "the face", "here": "(110), at two bonded surface atoms (Ge–SnH₃ and Ge–H)"}], "method": {"slab": "The slab has 5 atomic layers, and was built at the bulk's r²SCAN+rVV10 lattice constants. Its lowest layer is held, as is the underside's ending of H. The top's reconstruction and cover were chosen, and weren't tested against others. For this record DFT relaxed all but the 24 held atoms of the slab's 87 (SnGe₆₀H₂₆), in a periodic cell of 12.00 by 11.31 Å at 90° (1.36 nm²) that is 25 Å high.", "dft": "Plane-wave PAW DFT in our DFT code, with a cutoff of 510 eV (around which the plane waves fade out), a 2×2 mesh of k-points shifted from Γ by 0.5 and 0.5 of a step, Gaussian smearing of 0.02 eV and a dipole correction. Each gas is one molecule in a box, at the same cutoff. Structures were converged on r²SCAN+rVV10's own forces, to 0.03 eV/Å unless a doubt says otherwise, by our optimiser, in which a learned potential only chooses the next point. Each energy is then a single point with a search for lower electronic states, magnetic ones included. The values in HSE06-D3(BJ), rev-vdW-DF2 and RPBE are such single points on r²SCAN+rVV10's structures, and not those methods' own minima or saddles. RPBE has no dispersion term, so can put a state that dispersion binds, as it does a large adsorbed molecule, far too high.", "search": "Paths were searched with the potential PET-MAD (PET-MAD-S 1.6, learned from r²SCAN without spin), with D3(BJ) added. From 6 choices of reacting atoms it relaxed 123 poses with the bonds half made, tried to climb from 5 of them to saddles, and drove the bonds from 10 other starts, and found 8 paths, repeats included. The choices were of these sorts: the group's H leaves with the other site's H; the group's H leaves with the other site's H, and its Sn atom bonds to that site. One of the lowest paths was then tried in DFT. Each saddle has a negative curvature in DFT, and was followed down on both sides. A lower path, or another reaction altogether, may exist.", "clusters": "A value “on a cluster” is the slab's in HSE06-D3(BJ), plus the named method's less HSE06-D3(BJ)'s on H16Ge5Sn, which is cut from each structure around the reacting atoms, with H on its 10 cut bonds. A gas is its own cluster. Those runs are our DFT code's, all-electron and scalar-relativistic, with the functionals in x2c-TZVPPall with added diffuse functions, and with no counterpoise correction. CCSD(T) is on restricted Hartree–Fock orbitals, with a frozen core and frozen natural orbitals, in x2c-TZVPPall, and MP2 adds the step to x2c-QZVPPall with diffuse functions, without extrapolating. Whatever the cluster leaves out, such as most of a molecule's binding by dispersion, stays the hybrid's. As a test of the cut, the change from r²SCAN+rVV10 to HSE06-D3(BJ) in the barrier differs by 0.04 eV between cluster and slab, or 3% of that value.", "zero_point_terms": "They are harmonic, from the vibrations of 10 atoms at and around the reacting bonds, with all the others held. Each is for r²SCAN+rVV10's own states, and needn't suit a method whose value is between others."}, "known_errors": ["This sort of step hasn't been checked against measurements. Where 17 of our saddles' energies from the gas were set against experiments, mostly for small molecules on silicon and metals, r²SCAN+rVV10 was off by 0.38 eV on average (70% of their mean size), and too low in 16. On the same structures the error was 0.30 eV (55%) in rev-vdW-DF2, 0.28 eV (51%) in RPBE.", "In 94 random steps of this kind, a second search with two to four times the tries found a path more than 0.1 eV lower, or one with no barrier, in 6, where barriers averaged 1.0 eV. Six slower ones hadn't ended, and neither search can find a mechanism that wasn't among its routes.", "On our structures, mostly of non-metals, VASP's single points repeated 133 of r²SCAN+rVV10's barriers to 0.008 eV on average (1% of their mean size), and 159 reaction energies to 0.012 eV (1%). A finer k-mesh moved such values by under 0.01 eV on average (under 1%), and by 0.17 eV at most.", "Energies are electronic ones, extrapolated to no smearing, with no zero-point, thermal or entropy terms and no spin–orbit coupling. They hold for this slab and coverage, and the slab's size wasn't varied for this case."], "reacting_bonds": {"site_and_mechanism": "the group's H leaves with the other site's H", "bonds_to_form": ["H85–H83"], "bonds_to_break": ["Sn84–H85", "Ge4–H83"]}, "outcome": "One saddle was found on the path.", "values": [{"quantity": "barrier", "definition": "The energy of the saddle less that of the surface before the step.", "eV": {"r²SCAN+rVV10": 1.48, "CCSD(T) on a cluster": 1.76, "HSE06-D3(BJ)": 1.51, "rev-vdW-DF2": 1.17, "RPBE": 1.26, "ωB97M-V on a cluster": 1.84}, "agreement": "The slab's 3 methods with dispersion span 0.34 eV, or 23% of r²SCAN+rVV10's value.", "zero_point_term_to_add_eV": {"r²SCAN+rVV10": -0.06}}, {"quantity": "reverse barrier", "definition": "The energy of the saddle less that of the path's end.", "eV": {"r²SCAN+rVV10": 0.33, "CCSD(T) on a cluster": 0.43, "HSE06-D3(BJ)": 0.32, "rev-vdW-DF2": 0.43, "RPBE": 0.47, "ωB97M-V on a cluster": 0.53}, "agreement": "The slab's 3 methods with dispersion span 0.11 eV, or 33% of r²SCAN+rVV10's value.", "zero_point_term_to_add_eV": {"r²SCAN+rVV10": 0.01}}, {"quantity": "reaction energy", "definition": "The energy of the products apart less that of the surface before the step. It's negative where the step releases energy. The surface after was relaxed from this path's end, and may not be in its lowest form.", "eV": {"r²SCAN+rVV10": 1.22, "CCSD(T) on a cluster": 1.41, "HSE06-D3(BJ)": 1.29, "rev-vdW-DF2": 0.8, "RPBE": 0.78, "ωB97M-V on a cluster": 1.4}, "agreement": "The slab's 3 methods with dispersion agree on the sign, and span 0.49 eV, or 40% of r²SCAN+rVV10's value. RPBE, without dispersion, has the same sign as r²SCAN+rVV10.", "zero_point_term_to_add_eV": {"r²SCAN+rVV10": -0.12}}, {"quantity": "reaction energy before anything leaves", "definition": "The energy of the path's end less that of the surface before the step.", "eV": {"r²SCAN+rVV10": 1.15, "CCSD(T) on a cluster": 1.33, "HSE06-D3(BJ)": 1.19, "rev-vdW-DF2": 0.74, "RPBE": 0.79, "ωB97M-V on a cluster": 1.31}, "agreement": "The slab's 3 methods with dispersion agree on the sign, and span 0.45 eV, or 39% of r²SCAN+rVV10's value. RPBE, without dispersion, has the same sign as r²SCAN+rVV10.", "zero_point_term_to_add_eV": {"r²SCAN+rVV10": -0.06}}, {"quantity": "desorption energy of what leaves", "definition": "The energy of the products apart less that of the path's end. It includes the surface's relaxation afterwards, and no barrier to it was searched for.", "eV": {"r²SCAN+rVV10": 0.08, "CCSD(T) on a cluster": 0.07, "HSE06-D3(BJ)": 0.1, "rev-vdW-DF2": 0.07, "RPBE": -0.01, "ωB97M-V on a cluster": 0.09}, "agreement": "The slab's 3 methods with dispersion agree on the sign, and span 0.03 eV.", "zero_point_term_to_add_eV": {"r²SCAN+rVV10": -0.06}}], "rate_constants": {"about": "log₁₀ of rates in s⁻¹ over one saddle at one site, by harmonic transition-state theory. Each takes its method's energies, and r²SCAN+rVV10's quantum vibrations of the atoms that the zero-point terms cover, with those under 50 cm⁻¹ raised to that. The spread is that of the methods with dispersion. It isn't the whole error, since tunnelling, other paths, anharmonic motion and the other atoms' entropy are left out. None is given where a barrier is too low for the theory, or from a molecule that the method binds by under 3kT. They haven't been checked against measurements, and aren't rates of growth or etching.", "tables": [{"of": "From the surface before the step over the saddle.", "rates": [{"celsius": 300, "log10_per_second": {"r²SCAN+rVV10": 0.2, "CCSD(T) on a cluster": -2.3, "HSE06-D3(BJ)": -0.1, "rev-vdW-DF2": 2.9, "RPBE": 2.1, "ωB97M-V on a cluster": -3.0}, "spread_in_decades": 5.9}, {"celsius": 400, "log10_per_second": {"r²SCAN+rVV10": 2.1, "CCSD(T) on a cluster": 0.0, "HSE06-D3(BJ)": 1.8, "rev-vdW-DF2": 4.4, "RPBE": 3.7, "ωB97M-V on a cluster": -0.6}, "spread_in_decades": 5.0}, {"celsius": 500, "log10_per_second": {"r²SCAN+rVV10": 3.5, "CCSD(T) on a cluster": 1.7, "HSE06-D3(BJ)": 3.3, "rev-vdW-DF2": 5.5, "RPBE": 4.9, "ωB97M-V on a cluster": 1.1}, "spread_in_decades": 4.4}]}]}, "notes": ["A separate search over sites and conformers found no product of this equation alone that lies more than 0.05 eV below this path's."], "states": {"about": "All of these are r²SCAN+rVV10's, unless a key names another method. An atom's number is its place in the cell, and a bonded neighbour is any atom within about 1.3 times the sum of the covalent radii, which at a saddle can be a mere contact. Energies count from the surface before the step, with any arriving gas far away. An imaginary wavenumber is from DFT's curvature along a direction that the optimiser's model gave, so its size is a lower limit. Stiff vibrations are the harmonic ones above 1300 cm⁻¹, of the atoms around the reacting bonds alone. Bader's charges are left out where their basins were doubtful, and on a slab with covalent bonds between like atoms, where their signs can mislead. Löwdin's are on another scale, and are too positive by the electrons that their orbitals miss, as their mean shows. A slab's gap and edges are those of the whole thin slab at its k-points, surface states and underside included, so they aren't the material's own. Those points omit Γ, so they can overstate even the slab's gap, and serve only to compare states. Where a molecule has no bound empty level, its LUMO is a state of its box. The dipole is the whole cell's, and is positive where its positive end is on top.", "in_order": [{"state": "the surface before the step", "is": "a minimum", "energy_eV": 0.0, "lengths_Å": {"H85–H83": 5.6, "Sn84–H85": 1.71, "Ge4–H83": 1.54}, "stiff_vibrations_per_cm": [1891, 1901, 1924, 2035, 2040], "bonded_neighbours_Å": {"Ge4": "H83 1.54, Ge16 2.43, Ge7 2.43, Ge8 2.44", "H83": "Ge4 1.54", "Sn84": "H85 1.71, H86 1.72, H87 1.72, Ge8 2.62", "H85": "Sn84 1.71"}, "loewdin_charges_e": {"Ge4": 0.09, "H83": -0.03, "Sn84": 0.49, "H85": -0.1, "mean of all atoms": 0.03}, "gap_eV": {"r²SCAN+rVV10": 2.11, "HSE06-D3(BJ)": 2.46}, "band_edges_from_the_vacuum_eV": {"r²SCAN+rVV10": {"highest_filled": -5.01, "lowest_empty": -2.9}, "HSE06-D3(BJ)": {"highest_filled": -5.18, "lowest_empty": -2.72}}, "dipole_e_Å": -0.03}, {"state": "the path's start", "is": "a minimum", "energy_eV": 0.0, "lengths_Å": {"H85–H83": 3.47, "Sn84–H85": 1.71, "Ge4–H83": 1.54}}, {"state": "the saddle", "is": "a saddle", "energy_eV": 1.48, "lengths_Å": {"H85–H83": 0.83, "Sn84–H85": 2.23, "Ge4–H83": 2.14}, "angles_deg": {"Sn84–H85–H83": 126, "Ge4–H83–H85": 146}, "imaginary_wavenumber_per_cm": 108, "stiff_vibrations_per_cm": [1858, 1884, 2005, 2877], "bonded_neighbours_Å": {"Ge4": "Ge7 2.47, Ge8 2.48, Ge16 2.50", "H83": "H85 0.83", "Sn84": "H87 1.72, H86 1.72, Ge8 2.60", "H85": "H83 0.83"}, "loewdin_charges_e": {"Ge4": -0.11, "H83": 0.07, "Sn84": 0.56, "H85": -0.03, "mean of all atoms": 0.03}, "gap_eV": {"r²SCAN+rVV10": 1.31, "HSE06-D3(BJ)": 1.62}, "dipole_e_Å": 0.14}, {"state": "the path's end", "is": "a minimum", "energy_eV": 1.15, "lengths_Å": {"H85–H83": 0.75, "Sn84–H85": 3.08, "Ge4–H83": 3.27}, "stiff_vibrations_per_cm": [1864, 1882, 2000, 4345], "bonded_neighbours_Å": {"Ge4": "Ge7 2.49, Ge16 2.53, Ge8 2.54", "H83": "H85 0.75", "Sn84": "H87 1.72, H86 1.72, H81 1.97, Ge8 2.65", "H85": "H83 0.75"}, "loewdin_charges_e": {"Ge4": -0.12, "H83": 0.04, "Sn84": 0.58, "H85": 0.04, "mean of all atoms": 0.03}, "gap_eV": {"r²SCAN+rVV10": 1.07, "HSE06-D3(BJ)": 1.42}, "dipole_e_Å": 0.13, "other_bonds_since_the_reactants": "H81–Sn84 formed"}, {"state": "the surface after the step", "is": "a minimum", "stiff_vibrations_per_cm": [1864, 1883, 2002], "bonded_neighbours_Å": {"Ge4": "Ge7 2.49, Ge16 2.54, Ge8 2.54", "Sn84": "H87 1.72, H86 1.72, H81 1.95, Ge8 2.65"}, "loewdin_charges_e": {"Ge4": -0.11, "Sn84": 0.58, "mean of all atoms": 0.03}, "gap_eV": {"r²SCAN+rVV10": 1.01, "HSE06-D3(BJ)": 1.35}, "band_edges_from_the_vacuum_eV": {"r²SCAN+rVV10": {"highest_filled": -4.8, "lowest_empty": -3.79}, "HSE06-D3(BJ)": {"highest_filled": -4.93, "lowest_empty": -3.57}}, "dipole_e_Å": 0.1, "other_bonds_since_the_reactants": "H81–Sn84 formed"}, {"state": "the leaving gas", "is": "a molecule of H₂", "lengths_Å": {"H85–H83": 0.74}, "stiff_vibrations_per_cm": [4430], "bonded_neighbours_Å": {"H83": "H85 0.74", "H85": "H83 0.74"}, "loewdin_charges_e": {"H83": 0.04, "H85": 0.04, "mean of all atoms": 0.04}, "homo_lumo_gap_eV": {"r²SCAN+rVV10": 10.91, "HSE06-D3(BJ)": 11.48}}]}, "structures": {"about": "Positions in Å of the reacting groups and the atoms that hold them, with the vacuum along +z. The slab is periodic in its plane, so two bonded atoms may be printed a cell apart. The minima and saddles are r²SCAN+rVV10's.", "the path's start": "Ge4 2.01 4.25 15.18; Ge7 0.01 5.64 15.19; Ge8 4.00 5.66 15.23; Ge16 2.00 2.82 13.22; H81 6.09 9.02 16.43; H83 2.01 3.37 16.44; Sn84 4.04 6.72 17.63; H85 2.70 6.09 18.49; H86 5.48 6.17 18.39; H87 4.00 8.43 17.74", "the saddle": "Ge4 2.05 4.12 15.51; Ge7 0.10 5.61 15.21; Ge8 3.98 5.60 15.04; Ge16 2.00 2.88 13.33; H81 5.86 8.90 16.40; H83 2.66 4.61 17.50; Sn84 4.30 6.86 17.29; H85 3.03 5.17 17.99; H86 5.66 6.49 18.29; H87 3.41 8.09 18.08", "the path's end": "Ge4 2.02 4.05 15.68; Ge7 0.13 5.60 15.23; Ge8 3.95 5.62 15.16; Ge16 2.01 2.97 13.39; H81 5.74 8.79 16.29; H83 3.11 5.11 18.58; Sn84 4.71 7.30 17.07; H85 3.34 5.51 19.16; H86 5.99 6.83 18.11; H87 3.68 8.33 17.99"}, "run_times": ["relaxations with the learned potential PET-MAD and D3(BJ) (87 atoms): 39 s on 8 vCPUs (AMD EPYC).", "search for the step's paths with the learned potential PET-MAD and D3(BJ) (87 atoms): 2,752 s on 16 vCPUs (AMD EPYC).", "r²SCAN+rVV10 relaxation in our DFT code, with the learned potential PET-MAD choosing the steps, 4 runs (85 to 87 atoms): 96 to 239 s each on 16 vCPUs (AMD EPYC, Intel Xeon).", "r²SCAN+rVV10 single point in our DFT code, with a search for lower electronic states, 8 runs (85 to 87 atoms): 134 to 639 s each on 16 vCPUs (AMD EPYC, AMD EPYC 9755, Intel Xeon).", "r²SCAN+rVV10 search for saddles and their ends in our DFT code, with the learned potential PET-MAD choosing the steps (87 atoms): 1,396 s on 16 vCPUs (AMD EPYC).", "r²SCAN+rVV10 relaxation of a molecule in our DFT code, with the learned potential PET-MAD choosing the steps (2 atoms): 18 s on 8 vCPUs (Intel Xeon).", "r²SCAN+rVV10 single point of a molecule in our DFT code, with a search for lower electronic states (2 atoms): 21 s on 8 vCPUs (AMD EPYC 9755).", "rev-vdW-DF2 single point of a molecule in our DFT code, with a search for lower electronic states (2 atoms): 17 s on 8 vCPUs (AMD EPYC 9755).", "RPBE single point of a molecule in our DFT code, with a search for lower electronic states (2 atoms): 6 s on 8 vCPUs (AMD EPYC 9755).", "HSE06-D3(BJ) single point of a molecule in our DFT code, with a search for lower electronic states (2 atoms): 12 s on 8 vCPUs (AMD EPYC 9755).", "rev-vdW-DF2 single point in our DFT code, with a search for lower electronic states (87 atoms): 74 s on 16 vCPUs (AMD EPYC).", "RPBE single point in our DFT code, with a search for lower electronic states (87 atoms): 56 s on 16 vCPUs (AMD EPYC).", "HSE06-D3(BJ) single point in our DFT code, with a search for lower electronic states (87 atoms): 24 s on one H200.", "rev-vdW-DF2 single points on 3 structures in our DFT code, with a search for lower electronic states (87 atoms): 528 s on 16 vCPUs (AMD EPYC 9755).", "RPBE single points on 3 structures in our DFT code, with a search for lower electronic states (87 atoms): 571 s on 16 vCPUs (AMD EPYC 9755).", "HSE06-D3(BJ) single points on 3 structures in our DFT code, with a search for lower electronic states (87 atoms): 66 s on one H100.", "r²SCAN+rVV10 force constants by finite differences in our DFT code, 4 runs (85 to 87 atoms): 924 to 2,260 s each on 16 vCPUs (AMD EPYC, Intel Xeon, Intel Xeon 6975P-C).", "r²SCAN+rVV10 force constants by finite differences in our DFT code (2 atoms): 30 s on 8 vCPUs (AMD EPYC 9755).", "search for the lowest product with the learned potential PET-MAD and D3(BJ) (87 atoms): 263 s on 16 vCPUs (Intel Xeon).", "single points of a molecule or a capped cluster in HSE06-D3(BJ), ωB97M-V, r²SCAN+rVV10, in a triple-zeta basis, in our DFT code, 5 runs (2 to 22 atoms): 5 to 38 s each on 8 vCPUs (AMD EPYC).", "CCSD(T) of a molecule or a capped cluster in a triple-zeta basis, with MP2 in a quadruple-zeta one, in our DFT code, 4 runs (20 to 22 atoms): 64 to 111 s each on 32 vCPUs (AMD EPYC, Intel Xeon).", "CCSD(T) of a molecule or a capped cluster in a triple-zeta basis, with MP2 in a quadruple-zeta one, in our DFT code (2 atoms): 5 s on 8 vCPUs (AMD EPYC)."]}